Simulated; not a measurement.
{"material": "amorphous Ga₀.₉Ba₀.₁O₁.₄₅ on 4H-SiC", "family": "amorphous insulators on GaN and silicon carbide", "design": {"channel": "4H-SiC", "host": "Ga", "guest": "Ba", "share": 0.1, "nitrogen": 0}, "what": "one cell of amorphous Ga₀.₉Ba₀.₁O₁.₄₅", "formula": "Ba5Ga44O71", "method": "Quenched from the melt with the learned potential PET-MAD, which also gave the vibrations, and relaxed with its cell in r²SCAN (our DFT code). The gap with vibrations is from one snapshot, so its difference from the gap at rest is noisy. A gap is at Γ. It passes over one filled level for every 20 anions, and up to as many empty ones that are spread over fewer than ten atoms. The optical permittivity is from r²SCAN in VASP.", "check_against_measurements": {"summary": "Barriers for holes were compared with 18 photoemission values from three groups, mostly of simple oxides on GaN. A change of insulator within one group's values was 0.63 eV off, against 1.03 eV for predicting no change, but among the metal oxides alone it was hardly better than predicting no change. Barriers for electrons failed the same check (1.6 eV off, no better than no change), and oxynitrides, the interface's own dipole and the other properties are unchecked.", "properties": {"barrier for holes": {"bar": "missed, with an error in a change of 0.63 eV, where 0.5 was allowed and predicting no change gives 1.03", "least_change_taken_as_resolved": "0.65 eV"}}, "failed": {"barrier for electrons": "an error in a change of 1.63 eV, against a bar of 0.50 and 1.60 for predicting no change"}}, "known_limit": "Against 12 measured cases on GaN and SiC, ten of this method's conduction edges were within about 0.8 eV, as often high as low. MgO's was about 3 eV too low, and that of an oxide of Al and Ti 1.5 eV too high. So a change in the barrier for electrons between insulators was no better than predicting none.", "caveats": ["By our own rule, a cell is partly crystallised if its cations' strongest Bragg peak is over half a perfect crystal's. Glassy ones have 0.15 to 0.4 of it, and some lie between.", "The hybrid's gaps of these glasses can miss those of real films by about 2 eV either way. Silica's is 9.9 eV against a measured 8.9 (Afanas'ev and Stesmans, 2000), and MgO's barriers on GaN are 2.3 eV for holes and 0.1 for electrons, against a measured 1.2 and 2.8 (Supardan and colleagues, 2019)."], "quench_ps": 13.8, "partly_crystallised": false, "density_g_cm3": 4.608, "optical_permittivity_zz": 3.076, "gap_ev": {"r2scan": 2.975, "hse06": 4.107, "dielectric_dependent_pbe0": 5.591, "dielectric_dependent_pbe0_with_vibrations": 5.39}, "cations": {"Ba": {"anions_around": 6.2, "median_bond_angstrom": 2.781}, "Ga": {"anions_around": 4.159, "median_bond_angstrom": 1.858}}, "largest_force_left_ev_angstrom": 0.058, "structure_from_learned_potential": {"lattice_angstrom": [[12.056, 0.0, 0.0], [0.0, 12.056, 0.0], [0.0, 0.0, 12.056]], "sites_fractional": [["Ba", 0.9233, 0.1471, 0.4683], ["O", 0.1879, 0.7015, 0.622], ["Ga", 0.9655, 0.5392, 0.1205], ["O", 0.0277, 0.2559, 0.3053], ["O", 0.3702, 0.7894, 0.7244], ["O", 0.7371, 0.798, 0.0086], ["O", 0.2875, 0.8796, 0.5192], ["Ga", 0.4538, 0.3327, 0.796], ["O", 0.5013, 0.433, 0.917], ["Ba", 0.5488, 0.9336, 0.0823], ["O", 0.5201, 0.2235, 0.9135], ["Ga", 0.9974, 0.6723, 0.9038], ["O", 0.7778, 0.1755, 0.8673], ["O", 0.8707, 0.0301, 0.6505], ["Ga", 0.3769, 0.5645, 0.3485], ["O", 0.6058, 0.5999, 0.1038], ["O", 0.7922, 0.8454, 0.4767], ["O", 0.3972, 0.9315, 0.919], ["O", 0.1279, 0.7021, 0.4156], ["O", 0.6606, 0.6084, 0.8699], ["O", 0.3745, 0.0661, 0.083], ["O", 0.8376, 0.895, 0.8505], ["O", 0.9879, 0.063, 0.8584], ["O", 0.9261, 0.4076, 0.186], ["O", 0.8278, 0.5923, 0.0758], ["Ga", 0.8209, 0.8716, 0.3246], ["Ga", 0.8739, 0.8738, 0.9976], ["O", 0.4325, 0.313, 0.5148], ["Ga", 0.0119, 0.281, 0.1449], ["Ga", 0.8524, 0.8853, 0.6189], ["Ga", 0.0551, 0.0706, 0.001], ["Ga", 0.323, 0.8326, 0.2529], ["Ga", 0.4276, 0.1736, 0.6274], ["O", 0.9594, 0.8067, 0.3328], ["Ga", 0.1161, 0.083, 0.7724], ["O", 0.6697, 0.0377, 0.7583], ["Ga", 0.5061, 0.3271, 0.0283], ["Ga", 0.6037, 0.494, 0.2188], ["O", 0.4067, 0.786, 0.1377], ["O", 0.0517, 0.5979, 0.2229], ["O", 0.9941, 0.8332, 0.594], ["Ga", 0.5426, 0.5739, 0.9627], ["Ga", 0.7933, 0.5454, 0.9318], ["O", 0.3578, 0.115, 0.4977], ["Ga", 0.8188, 0.0841, 0.1651], ["O", 0.8423, 0.0194, 0.3007], ["O", 0.1299, 0.05, 0.4003], ["O", 0.3468, 0.572, 0.5019], ["Ga", 0.2896, 0.0248, 0.9648], ["O", 0.0946, 0.7431, 0.8205], ["Ba", 0.0843, 0.4646, 0.4151], ["O", 0.1444, 0.3865, 0.0995], ["O", 0.5907, 0.8374, 0.8215], ["O", 0.1823, 0.9519, 0.7146], ["Ba", 0.6574, 0.4723, 0.6841], ["Ga", 0.1128, 0.8129, 0.6902], ["Ga", 0.988, 0.7417, 0.4727], ["Ga", 0.6774, 0.7587, 0.546], ["Ga", 0.8389, 0.0437, 0.8009], ["Ga", 0.6296, 0.22, 0.2279], ["O", 0.7588, 0.7807, 0.6803], ["O", 0.1938, 0.1253, 0.9004], ["Ga", 0.8243, 0.3731, 0.2974], ["Ga", 0.846, 0.2759, 0.9635], ["Ga", 0.7285, 0.6975, 0.1271], ["O", 0.5599, 0.2497, 0.7018], ["O", 0.4868, 0.1951, 0.2818], ["O", 0.3728, 0.3066, 0.0996], ["O", 0.3442, 0.9718, 0.2993], ["O", 0.9874, 0.7715, 0.0269], ["O", 0.1002, 0.1951, 0.6741], ["O", 0.8588, 0.6551, 0.846], ["O", 0.9121, 0.0015, 0.0669], ["O", 0.7423, 0.5104, 0.2882], ["O", 0.6798, 0.6091, 0.5201], ["O", 0.7792, 0.4, 0.905], ["O", 0.1846, 0.401, 0.8316], ["O", 0.9991, 0.2855, 0.9718], ["Ga", 0.1392, 0.8086, 0.0442], ["Ga", 0.4442, 0.8081, 0.8518], ["O", 0.1755, 0.8184, 0.1955], ["Ga", 0.1317, 0.1455, 0.2851], ["Ga", 0.1944, 0.306, 0.7109], ["Ga", 0.2727, 0.0018, 0.4281], ["O", 0.2123, 0.6872, 0.9982], ["O", 0.2724, 0.2146, 0.293], ["Ga", 0.7919, 0.5471, 0.4357], ["Ga", 0.3669, 0.1744, 0.1788], ["O", 0.4428, 0.0232, 0.6842], ["O", 0.7459, 0.2468, 0.3172], ["O", 0.5085, 0.5014, 0.3286], ["O", 0.1563, 0.9499, 0.0039], ["O", 0.2121, 0.404, 0.5958], ["O", 0.2708, 0.4663, 0.2984], ["O", 0.7221, 0.7934, 0.2408], ["O", 0.8604, 0.22, 0.109], ["O", 0.5684, 0.8578, 0.5681], ["Ga", 0.577, 0.9348, 0.696], ["Ga", 0.629, 0.1699, 0.8179], ["O", 0.0139, 0.5307, 0.9697], ["O", 0.6078, 0.3533, 0.141], ["Ga", 0.2656, 0.7194, 0.4929], ["O", 0.3796, 0.53, 0.0953], ["Ga", 0.389, 0.2287, 0.3977], ["O", 0.4359, 0.6766, 0.9304], ["Ga", 0.7338, 0.7674, 0.8373], ["Ga", 0.2834, 0.4264, 0.1532], ["Ga", 0.3464, 0.6716, 0.0627], ["Ba", 0.2678, 0.5989, 0.7854], ["O", 0.6665, 0.0991, 0.1429], ["O", 0.3397, 0.2458, 0.734], ["O", 0.3412, 0.7171, 0.3527], ["O", 0.9204, 0.6112, 0.4794], ["O", 0.0959, 0.1442, 0.132], ["Ga", 0.0802, 0.7336, 0.2726], ["Ga", 0.329, 0.9196, 0.6615], ["O", 0.8568, 0.4044, 0.4452], ["Ga", 0.1001, 0.3971, 0.9521], ["Ga", 0.359, 0.4374, 0.5733], ["O", 0.441, 0.459, 0.7034]]}, "structure_after_r2scan": {"lattice_angstrom": [[12.148, 0.206, -0.29], [0.206, 12.053, -0.205], [-0.29, -0.205, 12.049]], "sites_fractional": [["Ba", 0.96, 0.1355, 0.4878], ["O", 0.1838, 0.7031, 0.6203], ["Ga", 0.9664, 0.539, 0.1192], ["O", 0.0328, 0.2527, 0.3112], ["O", 0.3669, 0.7774, 0.7309], ["O", 0.7391, 0.8006, 0.0107], ["O", 0.288, 0.8789, 0.5264], ["Ga", 0.463, 0.3399, 0.7848], ["O", 0.4842, 0.4421, 0.9165], ["Ba", 0.5472, 0.9323, 0.108], ["O", 0.5256, 0.2351, 0.9053], ["Ga", 0.9976, 0.6677, 0.905], ["O", 0.7765, 0.1704, 0.8764], ["O", 0.8689, 0.0336, 0.6569], ["Ga", 0.3779, 0.5597, 0.3512], ["O", 0.6049, 0.6053, 0.0996], ["O", 0.7833, 0.8541, 0.4743], ["O", 0.4008, 0.9232, 0.929], ["O", 0.134, 0.7133, 0.4106], ["O", 0.665, 0.6142, 0.8685], ["O", 0.372, 0.0615, 0.091], ["O", 0.8387, 0.8931, 0.8557], ["O", 0.9894, 0.0621, 0.8632], ["O", 0.9338, 0.4141, 0.196], ["O", 0.8304, 0.5948, 0.0706], ["Ga", 0.8182, 0.88, 0.3271], ["Ga", 0.8727, 0.8708, 0.0036], ["O", 0.4288, 0.3382, 0.4866], ["Ga", 0.0123, 0.281, 0.1516], ["Ga", 0.8468, 0.8897, 0.6174], ["Ga", 0.0513, 0.0606, 0.0085], ["Ga", 0.3264, 0.8253, 0.2594], ["Ga", 0.4257, 0.1512, 0.6461], ["O", 0.9614, 0.821, 0.335], ["Ga", 0.1148, 0.0812, 0.7818], ["O", 0.6676, 0.0324, 0.758], ["Ga", 0.4958, 0.3358, 0.0228], ["Ga", 0.598, 0.5051, 0.2143], ["O", 0.4086, 0.7839, 0.1437], ["O", 0.054, 0.6061, 0.2193], ["O", 0.9916, 0.8418, 0.5966], ["Ga", 0.5542, 0.573, 0.9498], ["Ga", 0.7956, 0.5433, 0.9217], ["O", 0.3719, 0.1185, 0.5016], ["Ga", 0.8202, 0.0875, 0.1684], ["O", 0.8404, 0.0278, 0.3059], ["O", 0.1465, 0.0521, 0.4039], ["O", 0.3373, 0.5703, 0.5022], ["Ga", 0.2898, 0.0168, 0.9686], ["O", 0.0905, 0.7329, 0.8209], ["Ba", 0.0856, 0.4674, 0.4043], ["O", 0.1428, 0.3869, 0.102], ["O", 0.5906, 0.8311, 0.8202], ["O", 0.1781, 0.9452, 0.7255], ["Ba", 0.6222, 0.4115, 0.5121], ["Ga", 0.1075, 0.8091, 0.698], ["Ga", 0.0008, 0.7524, 0.4716], ["Ga", 0.6737, 0.764, 0.5398], ["Ga", 0.8388, 0.0393, 0.8067], ["Ga", 0.6242, 0.2291, 0.2252], ["O", 0.7552, 0.7913, 0.6773], ["O", 0.1999, 0.1235, 0.9046], ["Ga", 0.8222, 0.382, 0.2915], ["Ga", 0.8399, 0.2758, 0.9743], ["Ga", 0.73, 0.6976, 0.1243], ["O", 0.5539, 0.2345, 0.692], ["O", 0.4876, 0.1965, 0.2794], ["O", 0.3672, 0.3079, 0.0909], ["O", 0.3575, 0.9626, 0.31], ["O", 0.9931, 0.7714, 0.0282], ["O", 0.1027, 0.1853, 0.6754], ["O", 0.8596, 0.653, 0.8431], ["O", 0.9128, 0.0024, 0.0713], ["O", 0.742, 0.5231, 0.2791], ["O", 0.6867, 0.6183, 0.5015], ["O", 0.7699, 0.3988, 0.9231], ["O", 0.1701, 0.3952, 0.8314], ["O", 0.9922, 0.2841, 0.9831], ["Ga", 0.1447, 0.8042, 0.0452], ["Ga", 0.4496, 0.8014, 0.8563], ["O", 0.1772, 0.8219, 0.1986], ["Ga", 0.1389, 0.143, 0.2872], ["Ga", 0.1935, 0.3011, 0.7102], ["Ga", 0.2887, 0.9982, 0.4353], ["O", 0.2189, 0.6805, 0.0003], ["O", 0.2749, 0.2109, 0.2904], ["Ga", 0.8054, 0.5671, 0.4257], ["Ga", 0.3658, 0.1825, 0.1731], ["O", 0.4342, 0.0087, 0.6995], ["O", 0.7208, 0.2823, 0.3295], ["O", 0.5187, 0.5082, 0.3361], ["O", 0.1582, 0.9441, 0.0024], ["O", 0.2031, 0.3951, 0.5934], ["O", 0.2755, 0.4592, 0.3014], ["O", 0.7231, 0.7979, 0.239], ["O", 0.8573, 0.2265, 0.1238], ["O", 0.5589, 0.8572, 0.5648], ["Ga", 0.5755, 0.9259, 0.6993], ["Ga", 0.6307, 0.168, 0.8173], ["O", 0.0112, 0.5265, 0.9689], ["O", 0.5969, 0.3605, 0.1395], ["Ga", 0.2673, 0.7189, 0.4967], ["O", 0.3831, 0.5308, 0.119], ["Ga", 0.3914, 0.2252, 0.3961], ["O", 0.4381, 0.6726, 0.933], ["Ga", 0.7356, 0.7643, 0.8343], ["Ga", 0.2811, 0.4294, 0.1533], ["Ga", 0.3571, 0.6666, 0.0639], ["Ba", 0.2658, 0.5916, 0.7876], ["O", 0.6684, 0.1066, 0.1431], ["O", 0.3417, 0.2488, 0.7317], ["O", 0.3459, 0.7131, 0.3587], ["O", 0.9345, 0.6238, 0.4677], ["O", 0.0964, 0.1412, 0.1349], ["Ga", 0.0783, 0.7441, 0.2688], ["Ga", 0.3208, 0.9081, 0.6746], ["O", 0.8585, 0.4195, 0.4396], ["Ga", 0.0936, 0.3883, 0.9531], ["Ga", 0.3438, 0.4354, 0.5706], ["O", 0.435, 0.458, 0.6953]]}, "run_times": ["r²SCAN and HSE06 on the channel's crystal in our DFT code (8 atoms): 8 s on 16 vCPUs (Intel Xeon).", "melt, quench and vibrations of the glass with PET-MAD, 6 runs (120 atoms): 2,354 to 5,674 s each on 4 vCPUs (AMD EPYC).", "r²SCAN relaxation of the glass in our DFT code, 6 runs (120 atoms): 189 to 920 s each on 16 vCPUs (AMD EPYC, Intel Xeon).", "levels of the glass in our DFT code, once with HSE06 and twice with dielectric-dependent PBE0, 6 runs (120 atoms): 683 to 1,660 s each on 16 vCPUs (Intel Xeon).", "melt and quench of the insulator on the channel with PET-MAD, 10 runs (295 atoms): 1,328 to 2,209 s each on 16 vCPUs (AMD EPYC).", "r²SCAN relaxation of the stack in our DFT code, 10 runs (391 atoms): 235 to 447 s each on 16 vCPUs (Intel Xeon)."]}